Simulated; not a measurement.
{"formula": "RbCuMoCl6", "space_group": "C2", "property": "magnetic ordering temperature, exchange couplings and magnons", "method": {"name": "r²SCAN+U+rVV10 (U = 2.7 eV on Mo) fit to collinear orders' energies, with a classical Monte Carlo", "program": "The DFT code and UppASD 6.0.2", "known_error": "Our tests had too few crystals with such spins to give its error."}, "notes": ["The couplings are from the energies of collinear orders, with the relaxed crystal held. 15 runs were made, in cells of up to 36 atoms. The k-meshes have 24 to 36 points.", "This fit gave KCuF₃ five times its measured temperature, so with spins on Cu its temperatures may be far too high.", "The Curie–Weiss temperature is much rougher than an ordering temperature, and can have the wrong sign where couplings compete.", "A coupling's neighbours are the number of such pairs that an atom of its first site has, on average.", "With a U the couplings and magnons may still be too strong. Classical spins order too low, which can hide that in the temperature.", "The remaining notes are on the crystal's structure and ground state.", "r²SCAN binds monovalent Cu in halides too weakly against divalent Cu and the metal, by 0.3 to 0.5 eV for each Cu atom in our tests against measurement. So it makes the real CuCl, CuBr and CuI unstable, and halides with less Cu too stable.", "r²SCAN+U+rVV10 can choose the wrong magnetic order, or give one to a crystal that really has none."], "caution": "Some of these results are doubtful; see the notes after them.", "structure": {"cell": {"a": 6.512, "b": 10.592, "c": 7.324, "beta": 93.1}, "sites": [["Rb", "2a", 0, 0, 0], ["Cu", "2b", 0, 0.311, 0.5], ["Mo", "2b", 0, 0.6484, 0.5], ["Cl", "4c", 0.1345, 0.4686, 0.6902], ["Cl", "4c", 0.1696, 0.7958, 0.714], ["Cl", "4c", 0.1815, 0.1583, 0.6683]], "relaxed_in": "r²SCAN+U+rVV10 (U = 2.7 eV on Mo)", "starting_structure": "a calculated one from the Alexandria database"}, "values": {"neel_temperature_K": 35, "mean_field_temperature_K": 146, "curie_weiss_temperature_K": -79, "model_keeps_the_order": true, "magnon_bandwidth_meV": 77, "fastest_magnon_speed_km_per_s": 8.6, "mean_spins_with_what_they_induce_μB": {"Cu": 1.0, "Mo": 3.0}, "chief_couplings": [{"pair": "Cu–Mo", "distance_Å": 3.57, "neighbours": 1, "spins": "parallel", "J_meV": 2.9}, {"pair": "Cu–Mo", "distance_Å": 3.68, "neighbours": 2, "spins": "opposed", "J_meV": -17.6}, {"pair": "Cu–Mo", "distance_Å": 7.02, "neighbours": 1, "spins": "parallel", "J_meV": 0.16}, {"pair": "Mo–Mo", "distance_Å": 6.51, "neighbours": 2, "spins": "parallel", "J_meV": -0.6}]}, "ground_state": {"method": "r²SCAN+U+rVV10", "program": "dft", "energy_above_hull_meV_per_atom": 40, "magnetic_order": "antiferromagnetic"}, "notes_on_the_results": {"notes": ["They are fitted to E = −Σ J e·e over pairs of unit vectors, so a positive J favours parallel spins. There are 8 couplings, out to 7.3 Å, which take in those of longer bonds. Of the couplings, 4 are too small to tell from none, and taken as none. The fit has no separate term for one bond within that reach, at 7.32 Å, so its coupling is either missing or taken in by others. The fit misses the energies by 0.06 meV per spin, where those energies span 38 meV per spin.", "All of one atom's couplings add up to: Cu +38.3, Mo +37.2 meV. In such a sum each counts as positive where it favours this order. In the model, parallel spins lie 35 meV per spin above this order, with the structure held.", "In the model this order is stable against every small turn, so no spiral, canting or other order lies lower.", "In one direction its order has next to no stiffness, since its layers or chains are hardly coupled or since couplings cancel, and a lone layer or chain of such spins never quite orders. So the Monte Carlo's figure is only an estimate: the temperature at which the order spreads across the finite sample that was simulated, or across one of its layers. Whether and where the real crystal orders would depend on its anisotropy and on quantum fluctuations, which are left out.", "The magnons are from linear spin-wave theory without anisotropy. The long waves' speed in the slowest direction couldn't be settled.", "With the same couplings, quantum spins that all had one S would have mean-field and Curie–Weiss temperatures (S + 1)/S times as large as these classical ones. But the model's moments differ in size, and if the real spins do too, no such factor holds.", "The remaining notes are on the crystal's structure and ground state.", "The crystal's relaxation began in space group P312 with 9 atoms in the primitive cell, and didn't keep that symmetry.", "The gap in r²SCAN+U+rVV10 may be too narrow, but a U on Mo or W can also open a gap in a crystal that is really a metal."]}, "run_times": {"this_property": ["r²SCAN+U+rVV10 single point, 15 runs (spin-polarised): from 18 s (18 atoms, 36 k-points) to 1.9 min (36 atoms, 24 k-points) on 16 vCPUs (Intel Xeon), summing to 12 min.", "UppASD, classical Heisenberg Monte Carlo temperature scan with the model's ground state and spin waves (4 spins and 10 couplings per cell, supercells of some thousands of spins): 23 s on 16 vCPUs (AMD EPYC).", "Together these used 3.4 vCPU-hours."]}}